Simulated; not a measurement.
{"formula": "Y2HfCo2", "space_group": "Immm", "property": "relaxed structure and formation energy", "method": {"name": "r²SCAN", "program": "dft", "known_error": "On magnetic metals in our tests, it missed measured formation enthalpies by 0.08 eV per atom and volumes by 2% on average. Its competing phases and elements may have used any of our builds. Put on one zero, their energies agreed within 0.13 meV per atom in nine of ten, but about one magnetic run in fifty ended in another state."}, "notes": ["A learned potential took the relaxation's first steps, and DFT finished it. No distortion of lower symmetry was looked for, except any that an order of spins or orbitals brings, so the crystal may be unstable against one.", "The values with spin–orbit coupling rest on a further run, with no atom moved and the spins started along c. All the others leave it out.", "The hull is built from a list of measured and predicted phases of these elements, in the same method. Most of those were relaxed by a learned potential and then loosely by DFT, which in a few left the potential's cell as it was.", "In our tests the cohesive energies of 22 transition metals missed by 0.4 eV per atom on average, and a compound carries its elements' errors in proportion.", "The states at the Fermi level are averaged over about 0.1 eV.", "The formation energy is relative to hcp Y (ferromagnetic in r²SCAN, unlike the real metal; the moments lower that metal by about 40 meV per Y atom), hcp Hf and ferromagnetic fcc Co (lower in r²SCAN than its usual form).", "Our list of phases has no other structure of this formula, so none was compared.", "r²SCAN puts the magnetic metals Cr, Fe and Co too low in energy beside many of their compounds, so one that has been made can seem unstable, most of all where that element is among its competing phases. In our tests, the formation energies of CoSb, Co₂P, Zr₂Co, HfCo₂, FeGe, FeSi and Cr₃Si lay about 0.1 to 0.2 eV per atom above measured ones, but those of Pt's alloys with Cr or Fe (CrPt₃, FePt, FePt₃ and Fe₃Pt) lay about as far below.", "r²SCAN can give a metal moments that are too large, or that the real one lacks, and can choose the wrong order."], "structure": {"cell": {"a": 3.821, "b": 5.714, "c": 9.353}, "sites": [["Y", "4i", 0, 0, 0.2981], ["Hf", "2b", 0, 0.5, 0.5], ["Co", "4g", 0, 0.2993, 0]], "relaxed_in": "r²SCAN", "before_relaxation": {"source": "a calculated one from the Alexandria database", "space_group": "Immm", "cell": {"a": 3.848, "b": 5.706, "c": 9.272}, "sites": [["Y", "4i", 0, 0, 0.2986], ["Hf", "2b", 0, 0.5, 0.5], ["Co", "4g", 0, 0.2947, 0]]}}, "values": {"formation_energy_eV_per_atom": -0.071, "energy_above_hull_meV_per_atom": 142, "cohesive_energy_eV_per_atom": 4.88, "band_gap_eV": 0.0, "states_at_fermi_level_per_eV_per_atom": 0.8, "unenhanced_sommerfeld_coefficient_mJ_per_K2_per_mol_of_atoms": 1.88, "density_g_per_cm3": 7.71, "volume_Å3_per_atom": 20.42, "magnetic_order": "antiferromagnetic", "kind_of_order_is_decided_in_this_method": true, "net_moment_μB_per_formula_unit": 0.0, "formation_energy_with_spin_orbit_eV_per_atom": -0.076, "band_gap_with_spin_orbit_eV": 0.0, "states_at_fermi_level_with_spin_orbit_per_eV_per_atom": 0.81, "dimensions_of_bonding": 3, "is_polar": false, "nearest_neighbours_Å": {"Co–Co": 2.29, "Hf–Co": 2.56, "Y–Co": 2.92}, "neighbours": {"Y": "6 Co (4 at 2.92 and 2 at 3.27 Å), 4 Hf (2 at 3.38 and 2 at 3.42 Å) and 4 Y at 3.55 Å", "Hf": "4 Co at 2.56 Å and 8 Y (4 at 3.38 and 4 at 3.42 Å)", "Co": "1 Co at 2.29 Å, 2 Hf at 2.56 Å and 6 Y (4 at 2.92 and 2 at 3.27 Å)"}, "shortest_distances_of_other_pairs_Å": {"Hf–Hf": 3.82}, "lowest_mixture_of_other_formulas": [{"formula": "YHf2Co3", "space_group": "P4/mmm", "share_of_atoms": 0.6, "formation_energy_eV_per_atom": -0.317, "structure_is_from": "Alexandria"}, {"formula": "YCo", "space_group": "R-3m", "share_of_atoms": 0.2, "formation_energy_eV_per_atom": -0.116, "structure_is_from": "the Materials Project"}, {"formula": "Y", "share_of_atoms": 0.2}], "energy_above_that_mixture_meV_per_atom": 142}, "run_times": {"relaxation_and_ground_state": ["The learned potential PET-OMat, first guess at the structure, which DFT may not use (5 atoms): 9 s on 4 vCPUs (AMD EPYC).", "r²SCAN single point, 5 runs (5 atoms): from 9 s (540 k-points, light settings) to 44 s (960 k-points, spin-polarised) on 4 vCPUs (AMD EPYC), summing to 1.7 min.", "r²SCAN single point, 7 runs (10 atoms, spin-polarised): from 12 s (270 k-points, light settings) to 40 s (480 k-points) on 16 vCPUs (AMD EPYC), summing to 2.4 min.", "r²SCAN relaxation, 2 runs (spin-polarised): 18 s (5 atoms, 432 k-points, 5 steps) and 31 s (10 atoms, 200 k-points, 4 steps) on 16 vCPUs (AMD EPYC).", "r²SCAN single point (5 atoms, 540 k-points, spin-polarised, light settings): 2.9 min on 4 vCPUs (AMD EPYC).", "r²SCAN single point, 3 runs (10 atoms, spin-polarised, light settings): from 24 s (288 k-points) to 79 s (270 k-points) on 16 vCPUs (AMD EPYC), summing to 2.4 min.", "r²SCAN single point with band energies (10 atoms, 480 k-points, bands at 320 k-points, spin-polarised): 79 s on 16 vCPUs (AMD EPYC).", "r²SCAN single point with density of states (10 atoms, 100 k-points, 800-point k-mesh for the density of states, spin-polarised): 25 s on 16 vCPUs (AMD EPYC).", "r²SCAN+SOC single point with density of states (10 atoms, 100 k-points, 800-point k-mesh for the density of states): 1.8 min on 16 vCPUs (AMD EPYC).", "Together these used 2.7 vCPU-hours."]}}